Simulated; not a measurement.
{"formula": "Cd2SiO4", "space_group": "Fddd", "property": "the thermal expansion, the Grüneisen parameter, and the volume and bulk modulus when warm", "method": {"name": "quasi-harmonic phonons, starting from the crystal as relaxed in r²SCAN", "program": "The DFT code; the learned potential PET-OMAD; the learned potential PET-MAD; the learned potential PET-OMat", "settings": {"functional": "r2SCAN", "axes": false}, "run_in": "r²SCAN", "by_quantity": ["bulk modulus: r²SCAN, Reuss's bound at 300 K", "Grüneisen parameter: r²SCAN, quasi-harmonic to first order, at 300 K", "heat capacity: r²SCAN, quasi-harmonic to first order, at constant pressure, with the electrons' part, if any, at 300 K", "linear thermal expansion: r²SCAN, quasi-harmonic to first order, at 300 K; a mean over directions", "mean linear thermal expansion: r²SCAN, quasi-harmonic to first order; a mean over directions"], "in_general": "Phonons at a few wavevectors are calculated with the crystal pulled and pushed, after relaxing it in the chosen functional. Grüneisen's relation gives the expansion, at the volume of 0 K. Further anharmonicity and magnetic disorder are left out. For 50 simple crystals at 300 K, PBEsol and r²SCAN were typically 5–10% off measurement, and one time in ten a quarter off (Adachi, 2009; Corruccini and Gniewek, 1961; others). The DFT code gives the forces and stresses. Our own scripts take the compliance and the phonons by finite differences, and sum over the modes. Learned potentials, on structures that they relaxed, usually guide the choice of wavevectors and swelling.", "caveats": ["Learned potentials only chose its wavevectors and screened its stability.", "This first-order formula was chosen here over the full quasi-harmonic one because it matched measured expansions better, and this crystal may have been among those compared."]}, "caution": "Some of these results are doubtful; see the notes after them.", "values": {"mean_linear_thermal_expansion_at_300_K_by_r²SCAN_in_10⁻⁶/K": 8.9, "mean_linear_thermal_expansion_from_300_to_1000_K_by_r²SCAN_in_10⁻⁶/K": 10.1, "mean_Grüneisen_parameter_at_300_K_by_r²SCAN": 1.3, "thermal_pressure_coefficient_at_300_K_by_r²SCAN_in_MPa/K": 3.17, "Reuss_bulk_modulus_at_300_K_by_r²SCAN_in_GPa": "116.2 (and 123.0 at 0 K without vibrations)", "heat_capacity_at_constant_pressure_at_300_K_by_r²SCAN_in_J/(K·mol_of_atoms)": 18.7, "volume_at_300_K_with_vibrations_by_r²SCAN_in_Å³_per_atom": "12.66 (and 12.51 without them)", "mean_linear_thermal_expansion_at_300_K_in_the_full_quasi-harmonic_approximation_by_r²SCAN_in_10⁻⁶/K": 9.3, "share_of_the_positive_part_of_the_expansion_at_300_K_that_modes_with_a_negative_Grüneisen_parameter_cancel_by_r²SCAN_in_%": 0}, "structure": {"origin_choice": 2, "cell": {"a": 6.013, "b": 9.815, "c": 11.871}, "sites": [["Cd", "16f", 0.125, 0.4407, 0.125], ["Si", "8a", 0.125, 0.125, 0.125], ["O", "32h", 0.0306, 0.2709, 0.4488]], "relaxed_in": "r²SCAN", "starting_structure": "a calculated one from the Materials Project"}, "notes_on_the_results": {"notes": ["Thermal expansion, quasi-harmonic to first order, in the DFT code with r²SCAN. The phonons are frozen waves at 2 special wavevectors, in supercells of up to 28 atoms, with the crystal pulled and pushed by up to 0.8%. The wavevectors were chosen by the learned potentials PET-OMAD and PET-MAD, which give 7.9 and 8.7 × 10⁻⁶/K for the mean coefficient, on structures that the potentials relaxed and DFT didn't. In our tests such a set typically missed a denser one's mean coefficient by 1%, and one time in ten by 4%.", "At 300 K the mean linear coefficient is 8.9 × 10⁻⁶/K. The mean coefficient is 4.9 at 100 K, 7.7 at 200 K, 9.5 at 400 K, 9.9 at 500 K, 10.3 at 700 K, 10.6 at 1000 K and 10.7 at 1300 K, and averages 10.1 from 300 to 1000 K. The modes and the stiffness are kept as at 0 K, so a real crystal's coefficient usually rises further when hot.", "At 300 K the coefficient is the mean Grüneisen parameter, 1.30, times the heat capacity, 2.45 J/(K cm³), over three times the bulk modulus, 119.1 GPa by Reuss's bound, all at the volume that zero-point motion gives at 0 K. The first two multiply to the thermal pressure coefficient, by which the pressure rises at fixed volume: 3.17 MPa/K. The full quasi-harmonic approximation, which lets the crystal soften as it swells and here, as a simplification, takes each frequency as a straight line in the strain, gives 9.3 × 10⁻⁶/K, and in insulators tends to overshoot.", "The lowest third of the modes, at 121 cm⁻¹ on average and with 77% of their kinetic energy on Cd, have a Grüneisen parameter of 1.39, and add 4.1 × 10⁻⁶/K to the mean coefficient. For the middle third (297 cm⁻¹, 79% on O) those are 1.55 and 4.0, and for the highest (721 cm⁻¹, 73% on O) 0.58 and 0.8. In our test, a finer set of wavevectors typically moved such a parameter by under 0.1, but by up to 0.4, and a frequency by up to 6%. No mode at these wavevectors has a negative Grüneisen parameter.", "Zero-point motion changes the static crystal's volume by +0.69%, and warming to 300 K by a further +0.51%, which makes 12.66 Å³ per atom. That takes the bulk modulus from the static crystal's 123.0 GPa to 116.2. The heat capacity at 300 K is 18.6 J/(K·mol of atoms) at constant volume, and 18.7 at constant pressure.", "The calculated modes' frequencies follow, in cm⁻¹ at the volume of 0 K, with each one's Grüneisen parameter under an even pressure in brackets. At q = (1/2, 1/2, 1/2), which stands for 50.0% of the zone: 70 (0.51), 76 (1.16), 82 (2.50), 85 (0.97), 89 (0.69), 93 (1.65), 103 (0.32), 105 (0.79), 125 (2.05), 129 (2.08), 149 (1.52), 163 (1.74), 168 (1.79), 181 (2.28), 193 (1.95), 200 (1.84), 215 (1.61), 223 (1.26), 243 (2.24), 259 (2.30), 289 (1.57), 305 (1.08), 316 (1.25), 340 (1.33), 345 (1.02), 364 (0.96), 426 (0.93), 456 (0.29), 463 (0.71), 487 (0.36), 488 (0.56), 512 (0.67), 550 (0.50), 564 (0.47), 831 (0.66), 835 (0.69), 845 (0.75), 865 (0.76), 875 (0.78), 910 (0.74), 910 (0.77), 967 (0.73). At the zone-boundary point q = (1, 0, 0) ≡ (0, 1, 1), which stands for 50.0% of the zone: 2 × 75 (2.67), 2 × 84 (0.93), 2 × 104 (1.25), 2 × 125 (0.62), 2 × 127 (1.55), 2 × 176 (0.95), 2 × 197 (0.91), 2 × 203 (3.30), 2 × 213 (1.73), 2 × 236 (2.03), 2 × 290 (1.48), 2 × 314 (1.35), 2 × 380 (1.18), 2 × 439 (0.73), 2 × 474 (0.50), 2 × 475 (0.30), 2 × 573 (0.56), 2 × 835 (0.65), 2 × 848 (0.75), 2 × 896 (0.75), 2 × 945 (0.77). Here q is in the reciprocal axes of the conventional cell. After ≡ comes the shortest equivalent wavevector.", "In DFT the crystal is stable at the wavevectors that were calculated, near the volume that zero-point motion gives it, and hasn't been tested elsewhere. It is stable throughout the zone in the learned potentials PET-OMAD, PET-MAD and PET-OMat, on structures that the potentials relaxed and DFT didn't. Left out are defects, melting and other changes of phase, and any anharmonicity beyond the modes' shift with strain."], "on_the_method": {"caveats": ["The wavevectors were chosen by the learned potentials PET-OMAD and PET-MAD, which give 7.9 and 8.7 × 10⁻⁶/K for the mean coefficient, on structures that the potentials relaxed and DFT didn't. In our tests such a set typically missed a denser one's mean coefficient by 1%, and one time in ten by 4%.", "For the middle third (297 cm⁻¹, 79% on O) those are 1.55 and 4.0, and for the highest (721 cm⁻¹, 73% on O) 0.58 and 0.8. In our test, a finer set of wavevectors typically moved such a parameter by under 0.1, but by up to 0.4, and a frequency by up to 6%."]}}, "run_times": {"this_calculation": ["The learned potential PET-OMAD, relaxation, and quasi-harmonic phonons in supercells (14-atom unit cell): 80 s on 4 vCPUs (AMD EPYC).", "The learned potential PET-MAD, relaxation, and quasi-harmonic phonons in supercells (14-atom unit cell): 2.0 min on 4 vCPUs (AMD EPYC).", "The learned potential PET-OMat, relaxation, and quasi-harmonic phonons in supercells (14-atom unit cell): 76 s on 4 vCPUs (AMD EPYC).", "r²SCAN single point, 18 runs (14 atoms, 135 k-points): 6 to 11 s each on 4 vCPUs, summing to 2.5 min.", "r²SCAN single point, 54 runs (28 atoms): from 12 s to 79 s (both of those: 72 k-points) on 16 vCPUs, summing to 16 min.", "Together these used 4.8 vCPU-hours."]}}